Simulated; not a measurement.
{"formula": "Rb2CaF4", "space_group": "I4/mmm", "property": "spin–orbit splittings at the band edges", "method": {"name": "r²SCAN with spin–orbit coupling", "program": "dft", "known_error": "In our tests on 11 semiconductors with no atom heavier than tellurium, r²SCAN's split-off energies were typically 5% under the measured ones (in Carrier and Wei, arXiv:cond-mat/0403409), while its gaps are usually too narrow, and its spin splittings have had only one test against measurement (Sakano et al., arXiv:1205.3005)."}, "notes": ["The bands, and so the gap, were made self-consistent with spin–orbit coupling, with no atom moved.", "The crystal has an inversion, which with time reversal keeps every level twofold, so no band's spins are split.", "The remaining notes are on the crystal's structure and ground state.", "The gap of a halide in r²SCAN is typically 25 to 35% too narrow, by our tests."], "caution": "Some of these results are doubtful; see the notes after them.", "structure": {"cell": {"a": 4.418, "c": 14.05}, "sites": [["Rb", "4e", 0, 0, 0.3528], ["Ca", "2a", 0, 0, 0], ["F", "4c", 0, 0.5, 0], ["F", "4e", 0, 0, 0.1595]], "relaxed_in": "r²SCAN", "starting_structure": "a calculated one, made by putting other elements into a structure from the Materials Project or the Crystallography Open Database and relaxing it with the learned potential PET-OMat"}, "values": {"r²SCAN_gap_without_the_coupling_eV": 6.8, "r²SCAN_gap_with_the_coupling_eV": 6.79, "valence_top_at": "Γ", "conduction_bottom_at": "Γ", "valence_spin_splitting_meV": 0, "valence_spin_splitting_coefficient_α_eV_Å": 0, "conduction_spin_splitting_meV": 0, "conduction_spin_splitting_coefficient_α_eV_Å": 0}, "ground_state": {"method": "r²SCAN", "program": "dft", "energy_above_hull_meV_per_atom": 6, "magnetic_order": "none"}, "notes_on_the_results": {"notes": ["Without the coupling, the valence edge at Γ has three levels within 64 meV. With it, the second pair of levels there lies 54 meV lower than the first, and the third 106 meV lower. The closest fit to one threefold level has a split-off energy of 65 meV. That doesn't count as a value, since without the coupling another level lies only 119 meV beyond them, and may be among those pairs.", "Without the coupling, the conduction edge isn't a threefold level that lies clear of the other bands, so it gets no split-off energy."]}, "run_times": {"this_property": ["r²SCAN+SOC single point with band energies (7 atoms, 75 k-points, with a search for the band edges over many further k-points): 8 s on 16 vCPUs (Intel Xeon)."]}}